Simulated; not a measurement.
{"formula": "Sc6Ag2CO", "space_group": "Fm-3m", "property": "electric field gradients and quadrupole couplings", "method": {"name": "r²SCAN", "program": "dft", "known_error": "In our tests on 74 crystals, none a known magnet or with a U, 83 quadrupole couplings lay typically 10% from the measured ones, but small ones can be far off, and in four salts with nearly degenerate d orbitals Fe's Mössbauer splittings were mostly 1.6 to 3 times too large."}, "notes": ["The gradients are for atoms at rest. Vzz is the tensor's principal value of largest size. A coupling is the size of eQVzz/h, for the isotope's tabulated quadrupole moment Q (Stone, IAEA, INDC(NDS)-0833, 2021).", "The gradients are those of the magnetic state, whose order, uneven filling of the orbitals or slight distortion can give a site a gradient or an asymmetry that the structure's symmetry forbids. Where it makes a site's atoms differ, the largest is given. An NQR line leaves out the hyperfine field of that order, which would split it."], "caution": "The crystal's structure or ground state is in some doubt; see the notes after the results.", "values": {"sites": {"Sc": {"Vzz_1e21_V_per_m2": -5.74, "asymmetry": 0.0, "Vzz_axis": "along ⟨100⟩ (along its bonds to C and O)", "isotope": "45Sc", "quadrupole_coupling_size_MHz": 30.5, "highest_NQR_line_MHz": 6.54}, "Ag": {"Vzz_1e21_V_per_m2": 0.0}, "C": {"Vzz_1e21_V_per_m2": 0.0}, "O": {"Vzz_1e21_V_per_m2": 0.0}}}, "structure": {"cell": {"a": 8.91}, "sites": [["Sc", "24e", 0.2481, 0, 0], ["Ag", "8c", 0.25, 0.25, 0.25], ["C", "4a", 0, 0, 0], ["O", "4b", 0.5, 0.5, 0.5]], "relaxed_in": "r²SCAN", "starting_structure": "a guess, made by putting other elements into another crystal's structure, and relaxing or resizing it with learned potentials"}, "ground_state": {"method": "r²SCAN", "program": "dft", "energy_above_hull_meV_per_atom": 10, "magnetic_order": "ferromagnetic"}, "notes_on_the_results": {"notes": ["Among the atoms of Sc, Vzz lies along 3 different directions.", "The remaining notes are on the crystal's structure and ground state.", "DFT often gives a metal weak moments that the real one lacks, so this one's may not be real."]}, "run_times": {"this_property": ["r²SCAN single point with electric field gradients, 2 runs (10 atoms, spin-polarised): 12 s (10×10×10 k-mesh) and 25 s (13×13×13 k-mesh) on 16 vCPUs (AMD EPYC)."]}}